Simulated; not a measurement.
{"fragment": "CH", "formula": "CH", "face": "δ-Ni₂Si(100)", "about": "Part of a network of reactions for the thermal atomic layer deposition of Ni2Si on itself. The slab was cut from the crystal at rev-vdW-DF2's lattice (a = 5.016, b = 3.715, c = 7.040 Å), and is 6.9 Å thick, with its lowest 44% of atoms held and Ni outermost. In rev-vdW-DF2 it had the lowest surface energy, by only 1 to 3%, of 57 endings of 9 low-index faces that aren't polar, each in its smallest cell, at chemical potentials midway between those of the film's equilibria with its two neighbouring solids. In rev-vdW-DF2's tests of this slab with Cl, CO and an adatom, a finer k-mesh than the energies' moved an energy of adsorption by up to 0.007 eV (0.5%), a wider cell (where the site was the same) by 0.009 eV (0.7%), and more held layers by 0.07 eV (5.0%), where the percentages are of those energies' mean size. The film is taken to be this form of the crystal, though it may grow in another, or be amorphous.", "method": "Plane-wave PAW DFT. rev-vdW-DF2 made the structures and vibrations, from starts that learned potentials proposed, and r²SCAN+rVV10, optB88-vdW and RPBE are single points on those structures. optB88-vdW is close kin to rev-vdW-DF2, so their agreement shows little, and RPBE has no dispersion, so it binds large fragments too weakly. A star marks what is adsorbed. Each fragment is alone in its cell on a clean face, where a film that grows is crowded and rough. Energies are electronic, with no zero-point energy unless they say so. The slab is Ni48Si24, with its lowest 32 atoms held, in a cell of 1.05 nm² by 22.5 Å, with a dipole correction. Its k-mesh is 2×2 shifted for structures and 3×3 for energies, which are extrapolated from a Gaussian smearing of 0.2 eV. Each energy had a search for lower electronic states. rev-vdW-DF2's also tested for a magnet, and the other methods have spin only where it found one. Free molecules and solids were relaxed in rev-vdW-DF2 too, in cells and meshes of their own, and each method has one cutoff for them and the slab. Atoms count as bonded within 1.22 times the sum of their covalent radii plus 0.1 Å, and hollows of different stacking aren't told apart. Wavenumbers are with the slab held still, so by the reduced mass the stretch of a bond to one of its atoms is too low, by up to about half where that atom is much the lighter.", "search": "The learned potential PET-MAD relaxed 32 starts, which were made by docking it at random sites. It then tried 16 changes to the lowest. Another learned potential relaxed 48 more starts. DFT relaxed 3 of the proposed structures.", "known_errors": ["Against 9 binding energies of H, O and small molecules on Ru, Rh and Ir, derived from measurements, the mean absolute error was 0.33 eV (29% of the mean size) in rev-vdW-DF2, 0.49 (43%) in r²SCAN+rVV10, 0.33 (29%) in optB88-vdW and 0.29 (25%) in RPBE. In rev-vdW-DF2, all of them were too strong. RPBE's error is mostly that of NH₃ and two alkanes, which it binds too weakly or not at all. In rev-vdW-DF2, 7 differences between them of over 0.2 eV (0.61 on average) were 25% off, and 100% had the right sign. So rev-vdW-DF2 missed our pass mark (0.2 eV and 25%, with differences under 50% off and 85% right in sign). Trends between faces are barely tested. No measured case had a halogen, a precursor or a large ligand, or was on Mo or a compound.", "A random 75 early fragments were searched again, about three times as hard and from another seed. In rev-vdW-DF2 that found a state over 0.1 eV lower (3% of a mean formation energy) in 6 of them, by at most 0.8 eV. The larger ones among them had had about 50 to 65 starts on PET-MAD, where later ones have 112."], "formation_energy_eV": {"reaction": "CH4(g) → CH* + 1.5 H2(g)", "rev-vdW-DF2": 1.55, "r²SCAN+rVV10": 1.61, "optB88-vdW": 1.56, "RPBE": 1.99, "range": "0.44 eV, 26% of their mean size (0.06 eV without RPBE)", "signs": "agree"}, "in_rev-vdW-DF2": {"bonded": "C to 3 Ni and 1 Si", "bonds_to_the_slab_Å": {"C1–Si(s)": [1.89], "C1–Ni(s)": [1.95, 1.95, 2.04]}, "own_bonds_Å": {"C1–H2": 1.1}, "bader_charge_e": -1.05, "bader_charges_e": {"C1": -1.11, "H2": 0.06}, "work_function_eV": {"clean": 4.95, "with_it": 4.85}, "d_band_centre_of_the_bonded_atoms_when_clean_eV": -1.65, "largest_move_of_a_slab_atom_Å": 0.66, "wavenumbers_cm-1": "401 516 535 836 870 2979", "poses_and_their_eV_above_it_on_the_structures_mesh": [["C to 3 Ni and 1 Si", 0.0], ["C to 3 Ni and 1 Si", 0.04], ["C to 2 Ni and 1 Si", 0.35]], "structure_Å": "C1 0.00 0.00 0.05; H2 0.41 0.44 0.97; Ni(s) 0.54 0.57 -1.83; Si(s) -1.30 -1.37 -0.01; Ni(s) 1.04 -1.50 -0.63; Ni(s) -1.55 0.96 -0.63"}, "run_times": ["a search for a fragment's poses with the learned potential PET-MAD (74 atoms): 96 s on 16 vCPUs (AMD EPYC).", "relaxations with a learned potential, and not DFT (74 atoms): 7 s on one shared H100.", "rev-vdW-DF2 relaxation of a slab, 4 runs (72 to 74 atoms): 23 to 89 s each on 16 vCPUs (AMD EPYC).", "rev-vdW-DF2 single point on a slab, with a search for lower electronic states, 3 runs (72 to 74 atoms): 21 to 215 s each on 16 vCPUs (AMD EPYC).", "r²SCAN+rVV10 single point on a slab, with a search for lower electronic states, 2 runs (72 to 74 atoms): 89 to 109 s each on 16 vCPUs (AMD EPYC).", "optB88-vdW single point on a slab, with a search for lower electronic states, 2 runs (72 to 74 atoms): 32 to 46 s each on 16 vCPUs (AMD EPYC).", "RPBE single point on a slab, with a search for lower electronic states, 2 runs (72 to 74 atoms): 26 to 33 s each on 16 vCPUs (AMD EPYC).", "rev-vdW-DF2 force constants of an adsorbate by finite differences in the DFT code (74 atoms): 165 s on 16 vCPUs (AMD EPYC)."]}